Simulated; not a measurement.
{"material": "amorphous Ta₅₀Y₅₀ oxide", "nominal_atomic_percent": {"O": 66.67, "Ta": 16.67, "Y": 16.67}, "how_its_cells_were_made": "The learned potential PET-MAD-S 1.6 cooled 6 melts of about 102 atoms (starting temperature 4100 to 4400 K) at 89 to 98 K/ps, with its pressure corrected to DFT's, to 45% of their starting temperature, and then to 300 K in a few ps. VASP, in r²SCAN+rVV10 without spin, then relaxed each glass's atoms and volume at 0 K. Springs kept the hot anions from pairing. So fast a quench leaves more disorder than a real glass has, and the composition may really crystallise or unmix.", "cell": "Number 5 of 6. One cell's values scatter about the glass's.", "atoms_in_the_cell": {"O": 68, "Ta": 17, "Y": 17}, "structure": {"method": "A learned potential's quench, last relaxed in r²SCAN+rVV10 by our DFT code.", "cubic_cell_side_angstrom": 11.119, "positions_angstrom": {"O": [[8.33, 0.74, 7.68], [2.15, 8.82, 5.09], [2.53, 4.18, 7.11], [2.28, 2.41, 9.25], [7.27, 4.45, 10.89], [1.47, 2.26, 4.82], [8.5, 7.81, 0.34], [6.81, 11.04, 5.29], [2.61, 4.51, 11.02], [4.02, 4.0, 4.87], [7.04, 9.45, 9.41], [4.17, 2.05, 7.35], [5.71, 6.79, 1.31], [4.25, 7.87, 8.62], [10.34, 8.63, 6.25], [1.06, 0.53, 0.19], [5.18, 9.16, 0.01], [3.46, 6.99, 3.14], [2.43, 2.11, 1.68], [4.96, 9.42, 4.07], [1.93, 6.09, 8.57], [7.98, 2.74, 1.75], [8.05, 3.59, 8.48], [0.48, 4.28, 9.41], [1.74, 8.22, 7.5], [8.99, 6.62, 8.45], [10.2, 3.63, 4.0], [0.42, 7.53, 9.92], [2.47, 9.54, 1.33], [7.53, 8.39, 6.31], [5.21, 2.89, 0.45], [2.26, 11.04, 6.41], [10.25, 9.83, 1.31], [6.35, 5.5, 4.09], [7.06, 0.95, 10.96], [10.71, 1.25, 2.77], [4.78, 10.06, 6.81], [8.78, 5.13, 2.27], [1.29, 5.45, 4.07], [0.02, 4.38, 1.47], [3.77, 0.45, 10.64], [5.83, 2.67, 3.2], [3.92, 4.62, 2.3], [6.59, 5.73, 7.51], [5.88, 0.62, 8.56], [8.52, 9.46, 3.95], [9.88, 2.53, 0.04], [0.21, 10.44, 8.22], [4.47, 4.32, 9.11], [7.44, 0.4, 2.5], [9.66, 6.63, 4.15], [6.73, 8.93, 2.05], [8.8, 1.77, 5.08], [0.11, 6.86, 2.04], [6.57, 2.52, 6.36], [2.67, 11.11, 3.38], [10.59, 2.53, 6.87], [8.52, 4.37, 5.93], [4.19, 6.36, 5.8], [4.36, 0.94, 5.07], [9.49, 5.28, 10.28], [10.87, 0.03, 5.46], [10.99, 5.95, 7.08], [6.34, 6.59, 9.93], [9.4, 10.95, 10.17], [2.38, 9.54, 9.72], [3.14, 7.07, 0.03], [4.76, 0.46, 1.93]], "Ta": [[9.0, 4.09, 0.68], [4.52, 5.55, 3.88], [0.78, 9.65, 6.69], [3.32, 10.28, 4.91], [10.86, 6.01, 8.98], [6.68, 7.96, 0.12], [10.7, 5.34, 3.25], [7.74, 0.06, 9.42], [6.84, 10.09, 3.54], [7.67, 5.37, 9.12], [2.72, 0.25, 1.13], [2.56, 7.74, 9.45], [5.56, 0.86, 6.54], [2.49, 4.31, 9.07], [6.14, 1.74, 1.62], [8.73, 2.74, 6.83], [10.77, 1.76, 4.5]], "Y": [[9.46, 8.15, 2.27], [2.05, 5.95, 1.64], [4.94, 5.08, 0.21], [9.32, 0.67, 1.2], [4.58, 10.0, 9.25], [3.45, 2.34, 3.56], [0.18, 9.81, 10.47], [4.31, 8.59, 1.96], [7.77, 3.73, 3.86], [1.75, 2.0, 7.01], [8.83, 10.28, 6.04], [0.95, 2.78, 0.18], [4.98, 4.19, 6.82], [4.63, 2.09, 9.61], [1.88, 6.36, 6.1], [5.57, 7.81, 6.79], [8.95, 6.74, 6.19]]}}, "density": {"method": "The volume that VASP's r²SCAN+rVV10 gave after the learned potential's quench.", "known_error": "It was 4% from the measured density (root mean square) in 45 oxide glasses and dense films.", "g_per_cm3": 6.86}, "thermal_conductivity": {"method": "Calculated by the harmonic theory of Allen and Feldman, in r²SCAN+rVV10 without spin, by our plane-wave PAW DFT code. That relaxed the cell's atoms again at its volume, to 0.003 eV/Å, and found its force constants by perturbation theory, at 500 eV and Γ. They were interpolated to 4×4×4 wavevectors, with the long-ranged forces of the Born charges. A mode's diffusivity sums its couplings to the others by the heat flux, and we gave that sum's delta function a Gaussian's standard deviation of 1 meV, which is four spacings of the lower half of the modes. The modes have Bose–Einstein statistics, and the structure is frozen at every temperature. Anharmonicity, the long free paths of sound waves, any electrons' heat and a film's interfaces are left out.", "known_error": "It usually reads low, and it failed its check on films. For about 55 bulk oxide glasses at room temperature, it gave a median 0.8 of the measured value, and 0.65 to 1.1 for eight in ten. About a quarter of those were measured as diffusivities, which we multiplied by our own heat capacities. For 19 oxide and nitride films the median was 0.8 too, but that range was 0.5 to 1.6, and it predicted the changes between one laboratory's films no better than assuming none. In–Zn and In–Ga–Zn oxides read 0.45 to 0.75, and no oxide of Hf or Zr could be checked. Other temperatures are nearly unchecked, and the cold values can be much lower still, as Si₃N₄'s was at 100 K.", "at_300_k_w_per_m_k": 0.78, "along_x_y_and_z_at_300_k_w_per_m_k": [0.776, 0.746, 0.819], "by_temperature_w_per_m_k": {"100 K": 0.414, "150 K": 0.556, "200 K": 0.657, "250 K": 0.729, "300 K": 0.78, "400 K": 0.844, "500 K": 0.88, "600 K": 0.901}}, "dielectric_response": {"method": "Perturbation theory in r²SCAN+rVV10 by our DFT code, on a shifted 2×2×2 mesh, with the ions' part from the harmonic modes at Γ. One soft mode can dominate that part in a cell.", "known_error": "These weren't themselves checked against measurements. In 356 oxide cells both constants were a median 2% above those of a method in VASP, whose static constant erred by about 25% against measured oxides. That one was 1.6 to 1.8 times too high for five of nine films with much La or Zr, and only 0.4 to 0.6 of the four highest measured constants, those of Nb₂O₅, SrTa₂O₆, LaLuO₃ and a bismuth borate.", "electronic_dielectric_constant": 4.12, "static_dielectric_constant": 21.1, "mean_born_charges_e": {"O": -2.4, "Ta": 5.62, "Y": 3.98}}, "run_times": ["r²SCAN+rVV10 relaxation, perturbation theory with a field and Allen–Feldman sums in our DFT code (102 atoms): 677 s on 16 vCPUs (AMD EPYC)."]}